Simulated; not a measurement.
{"formula": "Rb2Ag3Cl5", "space_group": "C2/m", "property": "refractive index and optical absorption", "method": {"name": "r²SCAN+rVV10 by independent particles, moved to HSE06's gap, without excitons, local fields, phonons or spin–orbit coupling", "program": "dft", "known_error": "In our tests on 54 crystals with direct gaps over 1.2 eV, it missed the refractive index measured below the gap by 3% on average, while Abbe numbers were about a quarter too high, and absorption near the edge was often only half the measured."}, "notes": ["The onsets share the error of HSE06's gap. In our tests on 80 compounds of Cu or Ag, HSE06 missed the measured gap by 0.35 eV on average, and was usually too narrow.", "The remaining notes are on the crystal's structure and ground state.", "r²SCAN+rVV10 puts Cu's and Ag's filled d levels too high, so such a compound's gap is typically 1 to 2 eV too narrow, and can close."], "values": {"refractive_index_at_long_wavelengths": 1.82, "electronic_permittivity": 3.31, "refractive_index_at_589_nm": 1.86, "refractive_index_at_589_nm_by_polarisation": {"at 11° from c": 1.85, "along b": 1.86, "at 33° from a": 1.86}, "birefringence_at_long_wavelengths": 0.015, "birefringence_at_589_nm": 0.017, "abbe_number": 31, "onset_of_direct_absorption_at_1_per_μm_eV": 3.68, "onset_above_band_gap_eV": 0.34, "onset_of_direct_absorption_at_10_per_μm_eV": 5.29, "direct_absorption_at_589_nm_per_μm": 0, "efficiency_of_an_ideal_solar_cell_0.5_μm_thick_by_direct_absorption_percent": 0.6}, "structure": {"cell": {"a": 14.592, "b": 4.235, "c": 9.035, "beta": 112.69}, "sites": [["Rb", "4i", 0.1702, 0, 0.7099], ["Ag", "2a", 0, 0, 0], ["Ag", "4i", 0.4383, 0, 0.7398], ["Cl", "2d", 0, 0.5, 0.5], ["Cl", "4i", 0.1691, 0, 0.3293], ["Cl", "4i", 0.3831, 0, 0.0412]], "relaxed_in": "r²SCAN+rVV10", "starting_structure": "a calculated one from the Alexandria database"}, "ground_state": {"method": "r²SCAN+rVV10", "program": "dft", "energy_above_hull_meV_per_atom": 3, "magnetic_order": "none"}, "notes_on_the_results": {"notes": ["Every transition is moved up by 0.99 eV, which makes the least direct gap 3.55 eV, as in HSE06. The band gap in HSE06 is 3.34 eV, and without phonons nothing is absorbed between the two.", "The transition across r²SCAN+rVV10's least direct gap, at Γ, is weak: its Kane energy 2|p|²/m is 0.55 eV, as a mean over polarisations. The first transition at that point whose mean Kane energy is 1 eV or more lies 1.49 eV higher.", "Some polarisation reaches 1 per μm at 3.57 eV, and at 3.95 eV all of them do, a spread of 0.38 eV. The first polarisation lies along b and the last at 33° from c, 90° apart.", "Up to 11 eV, the mean ε₂, smoothed by 0.1 eV, has a peak of 3.9 at 9.7 eV."]}, "run_times": {"this_property": ["HSE06 single point with band energies (10 atoms, 36 k-points, bands at 3 k-points): 25 s on 16 vCPUs (Intel Xeon).", "r²SCAN+rVV10 single point with independent-particle optics (10 atoms, 60 k-points, 102 bands, k·p interpolation between the k-points): 51 s on 4 vCPUs (Intel Xeon).", "r²SCAN+rVV10 single point with independent-particle optics (10 atoms, 60 k-points, 1 k-point for the optics, 21 empty bands): 32 s on 4 vCPUs (Intel Xeon).", "Together these used 12 vCPU-minutes."]}}